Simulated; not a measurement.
{"formula": "K3Bi2ScSe6", "space_group": "C2/m", "property": "effective masses", "method": {"name": "r²SCAN+rVV10 without spin–orbit coupling or phonons, as the bare bands' conductivity masses, averaged over each edge's carriers at 300 K", "program": "The DFT code and BoltzTraP2 26.3.1", "known_error": "Without spin–orbit coupling, masses in compounds of Tl, Pb, Bi, Po or At can be far off, and in our tests on two lead chalcogenides were about four times the measured ones or more."}, "notes": ["A carrier's mass is the harmonic mean over directions.", "The distance to the next band is the least at one k-point, among the states within 0.1 eV of the edge.", "Spin–orbit coupling on its heavy atoms can change the masses markedly.", "Values are capped at 50 mₑ. A heavier mass is only rough, and the interpolation's noise can make it far too light.", "Coordinates of k are in the reciprocal axes of the conventional cell.", "The remaining notes are on the crystal's structure and ground state.", "Without spin–orbit coupling, the gap in r²SCAN+rVV10 of a compound of Pb, Bi or Po can be far wider than the real one, as it is in PbTe and Bi₂Te₃.", "With spin–orbit coupling a gap in r²SCAN+rVV10 is usually too narrow, so it needn't be nearer the real one than the gap without."], "values": {"electron_mass_mₑ": 0.51, "electron_masses_by_direction_mₑ": {"along a": 0.34, "along b": 0.35, "normal to the ab plane": 14}, "electron_density_of_states_mass_mₑ": 1.0, "effective_density_of_conduction_states_at_300_K_per_cm3": 2.5e+19, "conduction_bottom_at": "zone-boundary point k = (0, 0, 0.5)", "distance_to_the_next_conduction_band_eV": 0.6, "hole_mass_mₑ": 0.71, "hole_masses_by_direction_mₑ": {"along b": 0.44, "along a": 0.51, "normal to the ab plane": "over 50"}, "hole_density_of_states_mass_mₑ": 4.8, "effective_density_of_valence_states_at_300_K_per_cm3": 2.6e+20, "valence_top_at": "zone-boundary point k = (0.5, 0.5, 0)", "distance_to_the_next_valence_band_eV": 0.34}, "structure": {"cell": {"a": 7.243, "b": 12.543, "c": 7.923, "beta": 107.78}, "sites": [["K", "2a", 0, 0, 0], ["K", "4g", 0, 0.327, 0], ["Bi", "4h", 0, 0.1658, 0.5], ["Sc", "2d", 0, 0.5, 0.5], ["Se", "4i", 0.2561, 0, 0.7095], ["Se", "8j", 0.226, 0.3429, 0.7071]], "relaxed_in": "r²SCAN+rVV10", "starting_structure": "a calculated one from the Alexandria database"}, "ground_state": {"method": "r²SCAN+rVV10", "program": "dft", "energy_above_hull_meV_per_atom": 5, "magnetic_order": "none"}, "notes_on_the_results": {"notes": ["Holes, whose edge lies at the zone-boundary point k = (0.5, 0.5, 0): 0.44 mₑ along b, 0.51 along a and 75 normal to the ab plane, with a harmonic mean of 0.71. Their density-of-states mass, with all bands and valleys, is 4.81 mₑ. At the edge's own wavevector, the next band lies 0.71 eV lower. Among the states within 0.1 eV of the edge, that vertical distance falls to about 0.34 eV."]}, "run_times": {"this_property": ["r²SCAN+rVV10 single point with band energies, 6 runs (12 atoms, 30 k-points): from 13 s (bands at 53 k-points) to 31 s (bands at 287 k-points) on 16 vCPUs, summing to 2.0 min.", "BoltzTraP2, band interpolation and Boltzmann transport (12 atoms, 3 bands, 775 irreducible k-points): 27 s on 4 vCPUs (Intel Xeon).", "Together these used 34 vCPU-minutes."]}}